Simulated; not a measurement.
{"formula": "Li5MoBr8", "space_group": "Cmmm", "property": "band gap", "method": {"name": "HSE06, without phonons or spin–orbit coupling", "program": "dft", "known_error": "In our one test on a magnet of a 4d or 5d metal HSE06's gap was about 2 eV wider than the measured one, and in 44 magnetic insulators of 3d metals it missed by 0.7 eV on average."}, "notes": ["Whether the gap is direct is judged in the zone of the magnetic cell, which is twice as large as the crystal's primitive cell and folds its bands.", "Excitations within a partly filled d shell can absorb light far below this gap.", "An atomic sphere holds only a third to three quarters of a 4d or 5d ion's spin.", "The remaining notes are on the crystal's structure and ground state.", "The gap in r²SCAN+U may be too narrow, but a U on Mo or W can also open a gap in a crystal that is really a metal.", "r²SCAN+U can choose the wrong magnetic order, or give one to a crystal that really has none."], "caution": "The crystal's structure or ground state is in some doubt; see the notes after the results.", "values": {"band_gap_eV": 3.71, "gap_type": "direct", "least_direct_gap_eV": 3.71, "sizes_of_the_largest_moments_within_atomic_spheres_μB": {"Mo": 2.28}}, "structure": {"cell": {"a": 7.788, "b": 10.944, "c": 7.785}, "sites": [["Li", "2a", 0, 0, 0], ["Li", "8m", 0.25, 0.25, 0.2311], ["Mo", "2d", 0, 0, 0.5], ["Br", "4i", 0, 0.2483, 0], ["Br", "4j", 0, 0.2406, 0.5], ["Br", "8o", 0.2382, 0, 0.2603]], "relaxed_in": "r²SCAN+U (U = 2.7 eV on Mo)", "starting_structure": "a calculated one, made by putting other elements into a structure from the Materials Project or the Crystallography Open Database and relaxing it with the learned potential PET-OMat"}, "ground_state": {"method": "r²SCAN+U", "program": "dft", "energy_above_hull_meV_per_atom": 0, "band_gap_eV": 3.62, "magnetic_order": "antiferromagnetic", "kind_of_order_is_decided_in_this_method": false}, "notes_on_the_results": {"notes": ["The remaining notes are on the crystal's structure and ground state.", "The magnetic order is undecided, since the lowest states are too close to rank with confidence.", "The gap depends on the order: in r²SCAN+U and on the same k-points, another state, with a net moment of 3.0 μB per formula unit, has a gap that is 0.28 eV narrower."]}, "run_times": {"this_property": ["HSE06 single point with band energies (28 atoms, 12 k-points, bands at 5 k-points, spin-polarised): 52 s on 32 vCPUs (Intel Xeon).", "PBEsol+U single point (28 atoms, 9 k-points, spin-polarised): 9 s on 4 vCPUs (AMD EPYC 9R45).", "HSE06 single point (28 atoms, 12 k-points, spin-polarised): 13 s on 32 vCPUs (AMD EPYC).", "Together these used 35 vCPU-minutes."]}}